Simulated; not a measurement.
{"formula": "CaYF5", "space_group": "C2/c", "property": "band gap", "method": {"name": "HSE06, without phonons or spin–orbit coupling, but for the values that name the coupling", "program": "dft"}, "values": {"band_gap_eV": 9.44, "gap_type": "direct", "valence_top_at": "Γ", "conduction_bottom_at": "Γ", "least_direct_gap_eV": 9.44, "band_gap_with_spin_orbit_eV": 9.44}, "structure": {"cell": {"a": 4.204, "b": 15.231, "c": 5.536, "beta": 94.11}, "sites": [["Ca", "4e", 0, 0.1804, 0.25], ["Y", "4e", 0, 0.4222, 0.25], ["F", "4e", 0, 0.8721, 0.25], ["F", "8f", 0.0019, 0.3054, 0.9957], ["F", "8f", 0.2406, 0.4576, 0.6119]], "relaxed_in": "r²SCAN", "starting_structure": "a guess, made by putting other elements into another crystal's structure, and relaxing or resizing it with learned potentials"}, "ground_state": {"method": "r²SCAN", "program": "dft", "energy_above_hull_meV_per_atom": 51, "band_gap_eV": 7.98, "magnetic_order": "none"}, "notes_on_the_results": {"notes": ["Spin–orbit coupling doesn't change the gap in r²SCAN on this structure, and so is taken not to change HSE06's."], "on_the_method": {"known_error": "In our tests on 19 halides to which it gave over 6 eV, HSE06 was 2 eV narrower than the measured gap on average."}}, "run_times": {"this_property": ["HSE06 single point with band energies (14 atoms, 36 k-points, bands at 5 k-points): 14 s on 16 vCPUs (AMD EPYC).", "r²SCAN+SOC single point with band energies (14 atoms, 48 k-points, with a search for the band edges over many further k-points): 12 s on 16 vCPUs (AMD EPYC).", "Together these used 6.9 vCPU-minutes.", "Of these, the runs added for a study of the band edges with spin–orbit coupling (methods run: r²SCAN+SOC) used 3.2 vCPU-minutes.", "A calculation may also rest on runs that weren't added for it."]}}